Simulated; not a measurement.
{"formula": "Sc3As", "space_group": "I-4", "property": "magnetic ground state among collinear orders", "method": {"name": "r²SCAN", "program": "dft", "known_error": "On metals with no moment on V to Ni or in an f shell in our tests, it told rightly whether a magnet has a net moment or is an antiferromagnet in 4 of 7, gave moments to 7 of 18 that have no magnetic order, and made weak magnets' moments several times too large. Its competing phases and elements may have used any of our builds. Put on one zero, their energies agreed within 0.13 meV per atom in nine of ten, but about one magnetic run in fifty ended in another state."}, "notes": ["The moments are spins alone, and a site's is that within a sphere whose radius is about 0.4 of its atom's shortest bond.", "A label such as Sc1 counts that element's sites, in the structure's order.", "r²SCAN can give a metal moments that are too large, or that the real one lacks, and can choose the wrong order."], "caution": "Some of these results are doubtful; see the notes after them.", "values": {"magnetic_order": "antiferromagnetic", "kind_of_order_is_decided_in_this_method": false, "net_moment_μB_per_formula_unit": 0.0, "list_of_orders": [{"order": "parallel spins (0.3 μB on Sc)", "energy_meV_per_magnetic_atom": 0}, {"order": "parallel spins (0.3 μB on only 5/6 of the Sc)", "energy_meV_per_magnetic_atom": 2.4}, {"order": "the ground state's order (spins opposed in none of the Sc3–Sc3 pairs at 3.28 Å and all at 5.16 Å)", "energy_meV_per_magnetic_atom": 2.7}, {"order": "spins opposed in all of the Sc2–Sc2 pairs at 3.05 Å, all of the Sc3–Sc3 pairs at 3.28 Å, half of the Sc2–Sc2 pairs at 3.49 Å and half of the Sc3–Sc3 pairs at 5.16 Å", "energy_meV_per_magnetic_atom": 24}]}, "structure": {"cell": {"a": 11.15, "c": 5.488}, "sites": [["Sc", "8g", 0.0339, 0.1397, 0.2291], ["Sc", "8g", 0.0831, 0.61, 0.002], ["Sc", "8g", 0.175, 0.7163, 0.5043], ["As", "8g", 0.0459, 0.1987, 0.7248]], "relaxed_in": "r²SCAN", "starting_structure": "a calculated one from the Alexandria database"}, "ground_state": {"method": "r²SCAN", "program": "dft", "energy_above_hull_meV_per_atom": 33}, "notes_on_the_results": {"notes": ["By their coarse meshes of k-points, the list's energies can be several meV off.", "With no atom moved, an order that alternates from cell to cell lies 10 meV per magnetic atom lower than the order that the search found.", "Another structure of this formula, one built by analogy with a form of Sc₃P, in space group Pnma, lies 27 meV per atom below the crystal.", "The magnetic order is undecided, since the lowest states are too close to rank with confidence. One of them has a net moment of 0.7 μB per formula unit, and the values are for another. Spins are parallel out to 3.30 Å, and opposed in all of the Sc3–Sc3 pairs at 5.15 Å and in all at 5.20 Å.", "This is the lowest state found from 72 collinear starts. The list's distances and energies, per magnetic atom, are from rougher runs with fewer k-points, on the structure relaxed from parallel spins. With the two compared states relaxed and with the full k-points, this state lies 0.7 meV per magnetic atom below parallel spins. The list leaves out further states, from +4.1 up. The atoms that count as magnetic here are 1/3 of the Sc."]}}